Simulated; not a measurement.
{"formula": "TiNb4In", "space_group": "Cmmm", "property": "relaxed structure and formation energy", "method": {"name": "r²SCAN", "program": "dft", "known_error": "On alloys and other crystals with few anions or none in our tests, it missed measured formation enthalpies by 0.05 eV per atom and volumes by 1.5% on average. Its competing phases and elements may have used one too. Put on one zero, their energies agreed within 0.13 meV per atom in nine of ten, but about one magnetic run in fifty ended in another state."}, "notes": ["A learned potential took the relaxation's first steps, and DFT finished it. No distortion of lower symmetry was looked for, except any that an order of spins or orbitals brings, so the crystal may be unstable against one.", "The hull is built from a list of measured and predicted phases of these elements, in the same method. Most of those were relaxed by a learned potential and then loosely by DFT, which in a few left the potential's cell as it was.", "In our tests the cohesive energies of 22 transition metals missed by 0.4 eV per atom on average, and a compound carries its elements' errors in proportion.", "The states at the Fermi level are averaged over about 0.1 eV.", "A label such as Nb1 counts that element's sites, in the structure's order.", "The formation energy is relative to ω-Ti (lower in r²SCAN than its usual form), bcc Nb and tetragonal In.", "Our list of phases has no other structure of this formula, so none was compared."], "caution": "Some of these results are doubtful; see the notes after them.", "values": {"formation_energy_eV_per_atom": -0.095, "energy_above_hull_meV_per_atom": 1, "cohesive_energy_eV_per_atom": 5.56, "band_gap_eV": 0.0, "states_at_fermi_level_per_eV_per_atom": 0.74, "unenhanced_sommerfeld_coefficient_mJ_per_K2_per_mol_of_atoms": 1.75, "density_g_per_cm3": 8.11, "volume_Å3_per_atom": 18.24, "magnetic_order": "antiferromagnetic", "kind_of_order_is_decided_in_this_method": false, "net_moment_μB_per_formula_unit": 0.0, "dimensions_of_bonding": 3, "is_polar": false, "nearest_neighbours_Å": {"Nb–Nb": 2.82, "Ti–Nb": 2.82, "Ti–In": 2.87}, "neighbours": {"Ti": "8 Nb (4 at 2.82 and 4 at 3.36 Å), 4 In at 2.87 Å and 2 Ti at 3.43 Å", "Nb1": "10 Nb at 2.82 to 3.43 Å, 2 In at 2.98 Å and 2 Ti at 3.36 Å", "Nb2": "10 Nb (6 at 2.82 to 2.88 and 4 at 3.36 to 3.43 Å), 2 Ti at 2.82 Å and 2 In at 3.22 Å", "In": "4 Ti at 2.87 Å, 8 Nb (4 at 2.98 and 4 at 3.22 Å) and 2 In at 3.43 Å"}, "lowest_mixture_of_other_formulas": [{"formula": "TiNbIn", "space_group": "P6_3/mmc", "share_of_atoms": 0.5, "formation_energy_eV_per_atom": -0.193, "structure_is_by_analogy": true}, {"formula": "Nb", "share_of_atoms": 0.5}], "energy_above_that_mixture_meV_per_atom": 1}, "structure": {"cell": {"a": 4.612, "b": 13.853, "c": 3.426}, "sites": [["Ti", "2a", 0, 0, 0], ["Nb", "4i", 0, 0.3239, 0], ["Nb", "4j", 0, 0.162, 0.5], ["In", "2c", 0.5, 0, 0.5]], "relaxed_in": "r²SCAN", "before_relaxation": {"source": "a calculated one from the Alexandria database", "space_group": "Cmmm", "cell": {"a": 4.633, "b": 13.855, "c": 3.444}, "sites": [["Ti", "2a", 0, 0, 0], ["Nb", "4i", 0, 0.3242, 0], ["Nb", "4j", 0, 0.162, 0.5], ["In", "2c", 0.5, 0, 0.5]]}}, "notes_on_the_results": {"notes": ["The relaxed crystal is itself among the listed phases, one from Alexandria.", "The magnetic order is undecided, since the lowest states are too close to rank with confidence. Only some starts reach its moments, and DFT often gives such a metal moments that the real one lacks, so this one's may not be real."]}, "run_times": {"relaxation_and_ground_state": ["The learned potential PET-MAD, first guess at the structure, which DFT may not use (6 atoms): 22 s on 4 vCPUs (AMD EPYC).", "r²SCAN single point, 18 runs: from 5 s (6 atoms, 384 k-points, light settings) to 35 s (12 atoms, 144 k-points, spin-polarised, light settings) on 4 vCPUs, summing to 4.5 min.", "r²SCAN single point, 2 runs (24 atoms, spin-polarised): 23 s (96 k-points, light settings) and 62 s (288 k-points) on 16 vCPUs (AMD EPYC).", "r²SCAN single point (12 atoms, 576 k-points, spin-polarised): 4 s on one H100 GPU.", "r²SCAN relaxation, 3 runs (6 atoms): from 23 s (864 k-points, 5 steps) to 88 s (336 k-points, spin-polarised, 8 steps) on 4 vCPUs, summing to 2.3 min.", "r²SCAN relaxation (24 atoms, 288 k-points, spin-polarised, 6 steps): 10 s on one H100 GPU.", "r²SCAN relaxation, 2 runs (5 steps): 12 s (6 atoms, 1,152 k-points) and 75 s (12 atoms, 576 k-points, spin-polarised) on 16 vCPUs.", "r²SCAN single point with band energies (12 atoms, 576 k-points, bands at 298 k-points, spin-polarised): 5 s on one H100 GPU.", "Together these used 74 vCPU-minutes and 19 s of an H100."]}}